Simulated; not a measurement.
{"formula": "BaGaIrO6", "space_group": "P312", "property": "magnetic ordering temperature, exchange couplings and magnons", "method": {"name": "r²SCAN linear response, with a classical Monte Carlo", "program": "The DFT code and UppASD 6.0.2", "known_error": "On insulators it came within a fifth of the measured ordering temperature for 10 of 16 in our first test, but within a quarter for only 3 of 11 in a second, where it gave 0.5 to 5 times the measured one."}, "notes": ["These values belong to the calculated collinear order, which may well not be the real one, and another order would have others.", "The spins are turned slightly, with all the electrons free to relax, and the energy is mapped on E = −Σ J e·e over pairs of unit vectors, so a positive J favours parallel spins.", "The response is on a k-mesh of 60 points, with 372 empty bands and a smearing of 0.05 eV.", "The model leaves out anisotropy, which can hold a collinear order against a small gain.", "The Curie–Weiss temperature is much rougher than an ordering temperature, and can have the wrong sign where couplings compete.", "A coupling's neighbours are the number of such pairs that an atom of its first site has, on average.", "With the same couplings, quantum spins S would have mean-field and Curie–Weiss temperatures (S + 1)/S times as large as these classical ones.", "The values leave out spin–orbit coupling.", "The remaining notes are on the crystal's structure and ground state.", "With spin–orbit coupling a gap in r²SCAN is usually too narrow, so it needn't be nearer the real one than the gap without.", "The magnetic orders were compared without spin–orbit coupling, which is strong on Ir, and can change which is lowest.", "r²SCAN can choose the wrong magnetic order, or give one to a crystal that really has none."], "caution": "Some of these results are doubtful; see the notes after them.", "structure": {"cell": {"a": 5.2, "c": 5.69}, "sites": [["Ba", "1a", 0, 0, 0], ["Ga", "1d", "1/3", "2/3", 0.5], ["Ir", "1f", "2/3", "1/3", 0.5], ["O", "6l", 0.3986, 0.0117, 0.6914]], "relaxed_in": "r²SCAN", "starting_structure": "a calculated one from the Alexandria database"}, "values": {"neel_temperature_K": null, "mean_field_temperature_K": null, "curie_weiss_temperature_K": -111, "model_keeps_the_order": false, "magnon_bandwidth_meV": null, "mean_spins_with_what_they_induce_μB": {"Ir": 1.81}, "chief_couplings": [{"pair": "Ir–Ir", "distance_Å": 5.2, "neighbours": 2, "spins": "opposed", "J_meV": -7.74}, {"pair": "Ir–Ir", "distance_Å": 5.2, "neighbours": 2, "spins": "opposed", "J_meV": -4.19}, {"pair": "Ir–Ir", "distance_Å": 5.2, "neighbours": 2, "spins": "parallel", "J_meV": -2.05}, {"pair": "Ir–Ir", "distance_Å": 5.69, "neighbours": 1, "spins": "opposed", "J_meV": -1.71}, {"pair": "Ir–Ir", "distance_Å": 5.69, "neighbours": 1, "spins": "parallel", "J_meV": -1.1}, {"pair": "Ir–Ir", "distance_Å": 7.71, "neighbours": 12, "spins": "half opposed", "J_meV": {"from": -0.37, "to": 0.65}}, {"pair": "Ir–Ir", "distance_Å": 10.4, "neighbours": 2, "spins": "parallel", "J_meV": 0.73}, {"pair": "Ir–Ir", "distance_Å": 10.4, "neighbours": 4, "spins": "opposed", "J_meV": 0.03}]}, "ground_state": {"method": "r²SCAN", "program": "dft", "energy_above_hull_meV_per_atom": 83, "magnetic_order": "antiferromagnetic", "kind_of_order_is_decided_in_this_method": false}, "notes_on_the_results": {"notes": ["In this calculation it is an insulator, with a gap of 0.44 eV. That is judged on a k-mesh, between whose points so narrow a gap may close. The moment on O (0.18 μB) counts as induced, and not as a spin.", "All of one atom's couplings add up to: Ir +18.1 meV. In such a sum each counts as positive where it favours this order. The model fades them out between 7 and 14 Å, and each sum is of the faded ones, though the chief couplings are given whole. Pairs that the crystal's symmetry relates have different couplings in this order, which no Heisenberg model on a rigid lattice would give. One cause may be that the order strains the cell, so that the pairs' lengths differ from those listed by up to 0.22 Å. The couplings are therefore averaged, and then add up to: Ir +7.43 meV. In the model, parallel spins lie 18 meV per spin above this order, with the structure held.", "Cooled in UppASD, the model ends in a spiral or canted state, 4.9 meV per spin below this order. That gain is 57.0% of the cooled state's energy. In that state the Ir–Ir pairs at 5.20 Å that are parallel in this order have a mean cosine of −0.50, and the Ir–Ir pairs at 5.20 Å that are opposed in this order have a mean cosine of −0.50. That is for the averaged couplings. With those that were calculated, a small turn lowers this order's energy markedly, so a canted state or another order may lie lower.", "In a classical Monte Carlo (UppASD) the cooled state orders at 35 K, against 67 K in mean field. Since that state isn't the collinear order that was calculated, neither of its temperatures is given as a value. Couplings from small turns may not hold so far from the calculated order, so they suggest only that turning some spins would lower it.", "In our tests this response put near neighbours' couplings up to about 4 meV too far in favour of the order that it started from. With couplings as weak as these, that can decide whether the order is stable, and raise its temperature and its magnons' energies and speeds.", "The remaining notes are on the crystal's structure and ground state.", "The magnetic order is undecided, since the states that were compared may fill their orbitals differently.", "In its magnetic order, a distortion strains the crystal by up to 2.9% and shifts atoms by up to 0.10 Å, which is averaged out in the structure that is given.", "The ground state's band edges weren't searched for again with spin–orbit coupling, so its gap with that may be too wide.", "Without a U, the gap in r²SCAN of a compound with moments on an open d shell can be several times too narrow."]}, "run_times": {"this_property": ["r²SCAN single point (36 atoms, 32 k-points, spin-polarised, light settings): 18 s on 16 vCPUs (AMD EPYC).", "r²SCAN single point with exchange couplings (36 atoms, 60 k-points, spin-polarised): 15 min on 32 vCPUs (AMD EPYC).", "UppASD, classical Heisenberg Monte Carlo temperature scan with the model's ground state (4 spins and 164 couplings per cell, supercells of some thousands of spins): 28 s on 16 vCPUs (Intel Xeon).", "Together these used 8.1 vCPU-hours."]}}